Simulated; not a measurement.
{"formula": "Ge2ClF4", "space_group": "P1", "property": "relaxed structure and formation energy", "method": {"name": "r²SCAN", "program": "dft", "known_error": "On oxides and halides in our tests, it missed measured formation enthalpies by 0.07 eV per atom and volumes by 1% on average. Its competing phases and elements may have used any of our builds. Put on one zero, their energies agreed within 0.13 meV per atom in nine of ten, but about one magnetic run in fifty ended in another state."}, "notes": ["The hull is built from a list of measured and predicted phases of these elements, in the same method. Most of those were relaxed by a learned potential and then loosely by DFT, which in a few left the potential's cell as it was.", "A label such as Ge1 counts that element's sites, in the structure's order.", "The formation energy is relative to diamond Ge, Cl₂ molecules and F₂ molecules.", "Our list of phases has no other structure of this formula, so none was compared.", "The gap of a halide in r²SCAN is typically 25 to 35% too narrow, by our tests."], "values": {"formation_energy_eV_per_atom": -2.026, "energy_above_hull_meV_per_atom": 45, "cohesive_energy_eV_per_atom": 3.82, "band_gap_eV": 4.3, "gap_is_direct": false, "least_direct_gap_eV": 4.41, "density_g_per_cm3": 3.24, "volume_Å3_per_atom": 18.79, "magnetic_order": "none", "dimensions_of_bonding": 3, "is_polar": true, "nearest_neighbours_Å": {"Ge–F": 1.76, "Ge–Cl": 2.3}, "neighbours": {"Ge1": "2 F at 2.23 and 2.35 Å and 2 Cl at 2.30 and 2.44 Å [GeF₂Cl₂, all to one side, with angles of 83 to 165°]", "Ge2": "6 F at 1.77 to 1.86 Å [GeF₆ octahedron]", "Ge3": "4 F (1 at 1.77, 1 at 2.08 and 2 at 2.57 to 2.69 Å, the nearest two 87° apart) and 1 Cl at 2.69 Å [1 more F at 2.84 Å]", "Ge4": "2 F at 1.76 and 2.14 Å (84° apart) and 1 Cl at 2.47 Å [GeF₂Cl trigonal pyramid; 1 more F at 2.67 Å]", "Cl1": "2 Ge at 2.30 and 2.69 Å (104° apart)", "Cl2": "2 Ge at 2.44 and 2.47 Å (112° apart)", "F1 and F8": "2 Ge (1 at 1.78 to 1.80 and 1 at 2.35 to 2.57 Å) (108 to 130° apart)", "F2, F4 and F6": "1 Ge at 1.76 to 1.77 Å", "F3": "2 Ge at 1.86 and 2.08 Å (157° apart)", "F5 and F7": "2 Ge (1 at 1.82 to 1.84 and 1 at 2.14 to 2.23 Å) (124 to 125° apart)"}, "shortest_distances_of_other_pairs_Å": {"Ge–Ge": 3.53}, "lowest_mixture_of_other_formulas": [{"formula": "Ge5F12", "space_group": "P2_1/c", "share_of_atoms": 0.809, "formation_energy_eV_per_atom": -2.316, "structure_is_from": "the Materials Project"}, {"formula": "GeCl4", "space_group": "P2_1/c", "share_of_atoms": 0.179, "formation_energy_eV_per_atom": -1.099, "structure_is_from": "the Materials Project"}, {"formula": "Ge", "share_of_atoms": 0.012}], "energy_above_that_mixture_meV_per_atom": 45}, "structure": {"cell": {"a": 6.626, "b": 6.546, "c": 7.071, "alpha": 73.55, "beta": 88.97, "gamma": 64.3}, "sites": [["Ge", "1a", 0, 0, 0], ["Ge", "1a", 0.1576, 0.9676, 0.5189], ["Ge", "1a", 0.4054, 0.2816, 0.6837], ["Ge", "1a", 0.7202, 0.6762, 0.4247], ["Cl", "1a", 0.6777, 0.3571, 0.9049], ["Cl", "1a", 0.7761, 0.7795, 0.0698], ["F", "1a", 0.0977, 0.274, 0.4738], ["F", "1a", 0.2128, 0.3, 0.8628], ["F", "1a", 0.2225, 0.6502, 0.5656], ["F", "1a", 0.3682, 0.8802, 0.7151], ["F", "1a", 0.3735, 0.9319, 0.3472], ["F", "1a", 0.6234, 0.4769, 0.3888], ["F", "1a", 0.95, 0.9895, 0.6929], ["F", "1a", 0.9539, 0.0382, 0.3205]], "relaxed_in": "r²SCAN", "before_relaxation": {"source": "a calculated one from the Alexandria database", "space_group": "P1", "cell": {"a": 6.479, "b": 6.742, "c": 7.241, "alpha": 72.89, "beta": 87.08, "gamma": 65.95}, "sites": [["Ge", "1a", 0, 0, 0], ["Ge", "1a", 0.1741, 0.9492, 0.5212], ["Ge", "1a", 0.3985, 0.2757, 0.6848], ["Ge", "1a", 0.7434, 0.6333, 0.4142], ["Cl", "1a", 0.6514, 0.3188, 0.9358], ["Cl", "1a", 0.8046, 0.7314, 0.0705], ["F", "1a", 0.1245, 0.2502, 0.4569], ["F", "1a", 0.1779, 0.2741, 0.8558], ["F", "1a", 0.2216, 0.6408, 0.5948], ["F", "1a", 0.39, 0.8805, 0.7058], ["F", "1a", 0.3942, 0.8987, 0.3447], ["F", "1a", 0.619, 0.4447, 0.3908], ["F", "1a", 0.9566, 0.9933, 0.7013], ["F", "1a", 0.9629, 0.004, 0.3379]]}}, "notes_on_the_results": {"notes": ["DFT reaches this structure both by itself and after a learned potential has taken the relaxation's first steps. No distortion of lower symmetry was looked for, except any that an order of spins or orbitals brings, so the crystal may be unstable against one.", "Through its 0 to 2 Cl and 2 to 6 F, each Ge shares an edge with 0 to 1 Ge, and corners with 2 to 4 Ge (Ge–F/Cl–Ge 104 to 157°).", "No moments survive from a start with parallel spins.", "The band gap is indirect, from Γ to the zone-boundary point k = (0, 0.5, 0.5). The least direct gap lies at a point near k = (−0.22, 0.33, 0.47). Here k is in the reciprocal axes of the conventional cell."]}, "run_times": {"relaxation_and_ground_state": ["The learned potential PET-MAD, first guess at the structure, which DFT may not use (14 atoms): 15 s on 4 vCPUs (Intel Xeon).", "r²SCAN single point, 2 runs (14 atoms, 48 k-points, spin-polarised): 15 to 16 s each on 16 vCPUs (Intel Xeon).", "r²SCAN relaxation, 4 runs (14 atoms): from 12 s (3×3×3 k-mesh, 10 steps) to 25 s (48 k-points, 10 steps) on 16 vCPUs (Intel Xeon), summing to 75 s.", "r²SCAN single point with band energies, 2 runs (14 atoms, 48 k-points): 11 s (bands at 46 k-points) and 28 s (bands at 154 k-points) on 16 vCPUs (Intel Xeon).", "r²SCAN single point with band energies (14 atoms, 48 k-points, bands at 15 k-points): 28 s on 4 vCPUs (Intel Xeon).", "Together these used 42 vCPU-minutes."]}}